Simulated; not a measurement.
{"formula": "ScMgZr2", "space_group": "P4/mmm", "property": "electric field gradients and quadrupole couplings", "method": {"name": "r²SCAN", "program": "dft", "known_error": "In our tests on 74 crystals, 83 quadrupole couplings of various elements lay typically 10% from the measured ones, and within 25% four times in five, though small ones can be far off."}, "notes": ["The gradients are for atoms at rest. Vzz is the tensor's principal value of largest size. A coupling is the size of eQVzz/h, for the isotope's tabulated quadrupole moment Q (Stone, IAEA, INDC(NDS)-0833, 2021)."], "caution": "Some of these results are doubtful; see the notes after them.", "values": {"sites": {"Sc": {"Vzz_1e21_V_per_m2": 0.24, "asymmetry": 0.0, "Vzz_axis": "along c", "isotope": "45Sc", "quadrupole_coupling_size_MHz": 1.3, "highest_NQR_line_MHz": 0.279}, "Mg": {"Vzz_1e21_V_per_m2": -0.61, "asymmetry": 0.0, "isotope": "25Mg", "quadrupole_coupling_size_MHz": 2.95, "highest_NQR_line_MHz": 0.884}, "Zr": {"Vzz_1e21_V_per_m2": 1.13, "asymmetry": 0.0, "isotope": "91Zr", "quadrupole_coupling_size_MHz": 4.82, "highest_NQR_line_MHz": 1.45}}}, "structure": {"cell": {"a": 3.171, "c": 9.163}, "sites": [["Sc", "1a", 0, 0, 0], ["Mg", "1b", 0, 0, 0.5], ["Zr", "2h", 0.5, 0.5, 0.2494]], "relaxed_in": "r²SCAN", "starting_structure": "a calculated one from the Alexandria database"}, "ground_state": {"method": "r²SCAN", "program": "dft", "energy_above_hull_meV_per_atom": 92, "magnetic_order": "none"}, "notes_on_the_results": {"notes": ["At Mg and Zr, a coarser mesh of k-points may change the gradient by up to a quarter, or by 0.04 × 10²¹ V/m² where it is small."]}, "run_times": {"this_property": ["r²SCAN single point with electric field gradients (4 atoms, 10,816 k-points): 18 s on 16 vCPUs (Intel Xeon).", "r²SCAN single point with electric field gradients (4 atoms, 4,056 k-points): 24 s on 4 vCPUs (Intel Xeon).", "Together these used 6.4 vCPU-minutes."]}}